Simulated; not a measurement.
{"formula": "InTi4Te8", "space_group": "R3m", "property": "Bader charges", "method": {"name": "r²SCAN+rVV10, with Bader's analysis of the density", "program": "our DFT code", "known_error": "In our tests on over 100 crystals, our DFT code's and VASP's mean charges of an element differed by 0.01 e in the median, and by about 0.3 e at most, in perchlorates, where our DFT code's match a calculation with all the electrons."}, "notes": ["Sites are numbered by element in the order of the structure's list, and are given only where an element's atoms differ by 0.05 e or more.", "A Bader charge is not an oxidation state: in a salt it's usually smaller, and in an alloy it also counts how the atoms share the space.", "Our own script averages the atoms' charges, and gives any maximum of the density on a bond between two like atoms of a non-metal or metalloid to those atoms.", "The values leave out spin–orbit coupling.", "The remaining notes are on the crystal's structure and ground state.", "r²SCAN+rVV10 can choose the wrong magnetic order, or give one to a crystal that really has none."], "caution": "The crystal's structure or ground state is in some doubt; see the notes after the results.", "structure": {"cell": {"a": 8.047, "c": 19.854}, "sites": [["In", "3a", 0, 0, 0], ["Ti", "3a", 0, 0, 0.3818], ["Ti", "9b", 0.1924, 0.8076, 0.1988], ["Te", "3a", 0, 0, 0.1379], ["Te", "3a", 0, 0, 0.6261], ["Te", "9b", 0.1695, 0.8305, 0.4489], ["Te", "9b", 0.1833, 0.8167, 0.9463]], "relaxed_in": "r²SCAN+rVV10", "starting_structure": "a calculated one from the Alexandria database"}, "values": {"mean_charges_e": {"In": 0.78, "Ti": 1.46, "Te": -0.83}, "charges_of_unlike_sites_e": {"Ti1": 1.52, "Ti2": 1.44, "Te1": -0.75, "Te2": -0.91, "Te3": -0.87, "Te4": -0.78}, "mean_basin_volumes_Å3": {"In": 23.7, "Ti": 11.6, "Te": 37.6}}, "ground_state": {"method": "r²SCAN+rVV10", "program": "our DFT code", "energy_above_hull_meV_per_atom": 19, "magnetic_order": "antiferromagnetic"}, "notes_on_the_results": {"notes": ["The remaining notes are on the crystal's structure and ground state.", "The crystal's relaxation began in space group F-43m with 13 atoms in the primitive cell, and didn't keep that symmetry.", "Against the structure on which the magnetic orders were first compared, the lowest one's relaxation shifts atoms by up to 0.11 Å.", "Calculated moments can open a gap as narrow as this crystal's in one that is really a metal, as r²SCAN's do in TaSe₂, though a real gap may also be wider."]}, "run_times": {"this_property": ["Our DFT code, r²SCAN+rVV10 single point with Bader charges (26 atoms, 108 k-points, spin-polarised): 2.9 min on 16 vCPUs (Intel Xeon)."]}}